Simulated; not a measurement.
{"material": "amorphous SiO₂/largely crystalline HfO₂ with an oxide layer of 75% Hg and 25% Ta", "family": "dipole layers between amorphous silica and largely crystalline hafnia", "design": {"dopant": "Hg", "codopant": "Ta", "share": 25}, "added_cations_1e14_per_cm2": {"Hg": 5.44, "Ta": 1.81}, "method": "Learned potentials made this structure. NEP89 quenched the two films, and PET-MAD relaxed them, and then, with every mass set to 25 u, melted the middle of the stack at 5000 K, held it at 3200 K for 4.5 ps, cooled it to 1400 K in 9 ps and then to 100 K, and relaxed it. r²SCAN at 500 eV (PAW, Γ point, dipole correction) then relaxed it for up to 12 steps, towards 0.12 eV/Å. Atoms tagged 0 stayed where the potentials put them, and those tagged 2 moved as one body. The undoped stacks' and crystalline oxides' values were calculated beforehand in the DFT code, with the same PAW files. A threshold shift is the vacuum step of a blank, which is the same stack with a layer of HfO₂, less this stack's.", "check_against_measurements": "This method missed its check: for six elements, differences between mean shifts were 0.32 V off, where 0.25 was allowed and predicting no change gives 0.44. That supports a large change's direction, and not its size. The other quantities are unchecked. No measured shift was compared for Hg.", "limits": "There is no silicon channel, gate metal or fixed charge, and the layer was put at the interface by hand. The potentials have no explicit long-range electrostatics. PET-MAD's energies favour large dipoles more than r²SCAN's do, so it probably exaggerates differences between layers. The slab's free faces can set its gap. The melt's height is fixed by an assumed volume for each oxide, which the added thickness mostly repeats.", "note": "This is one small glass. Its step scatters from glass to glass by 0.6 to 1.2 V, depending on the layer, so only the mean of many is a prediction. A state's shares are as the DFT code divides it among the atoms, and another division would give other shares.", "zero_of_the_shifts": "The blank only adds HfO₂ to HfO₂, which should shift nothing, yet its vacuum step lies 0.26 ± 0.05 V from that of the stack with no layer, for an unknown cause. So the zero of these shifts is unsure by about that much, and those from the blank were mostly more negative than the measured ones.", "r2SCAN": {"vacuum_step_hafnia_less_silica_eV": 0.074, "slab_gap_eV": 2.238, "highest_filled_state_shares": {"O": 0.76, "Si": 0.0, "Hf": 0.02, "Hg": 0.22, "Ta": 0.0}, "lowest_empty_state_shares": {"O": 0.39, "Si": 0.01, "Hf": 0.02, "Hg": 0.55, "Ta": 0.03}, "threshold_shift_V": -0.848, "largest_force_left_eV_per_angstrom": 0.101, "dopants": {"Hg": {"effective_coordination_number": 3.02, "oxygen_bond_angstrom": 2.384, "share_of_its_oxygens_on_Si": 0.33, "share_of_its_oxygens_on_Hf": 0.44}, "Ta": {"effective_coordination_number": 5.93, "oxygen_bond_angstrom": 2.001, "share_of_its_oxygens_on_Si": 0.0, "share_of_its_oxygens_on_Hf": 0.8}}, "Si_O_Si_bridges": 48, "oxygens_on_one_Si": 0, "O_O_bonds": 2}, "structure_from_the_learned_potentials": {"cell_angstrom": [10.5, 10.5, 29.0], "elements": "O O O O O O Si O O O O Si O Si O O O O O O Si Si O O O Si O O Si Si O O Si O O O Si Si O O O Si O Si O Si O O O O O Si Si Si O O Si Si O Si O Si O Si O O O Si O O O Si O O O Hf O O O Hf Hf Hf O O O Hf Hf O O O O O O O O O O O Hf O O Hf O Hf O Hf O O Hf Hf O O Hf O O Hf Hf Hf O O O O O Hf Hf Hf O O O O O O Hf O O O Hf Hf O O Hf Hf O O Hg O O Hg O O O Hg O O O Ta Ta O Hg O Hg Hg O", "tags": "1000110101101101010001000110101111010011010010111001100011011011001000101211222212112122121222211111122121122121211221122221211112122112111222121111111111111111111", "positions_angstrom": [[0.101, 5.542, 12.398], [0.661, 9.747, 8.038], [6.392, 0.08, 5.773], [7.056, 6.276, 7.663], [9.282, 1.114, 11.654], [6.57, 4.428, 9.51], [3.548, 4.322, 8.285], [1.249, 0.288, 12.427], [1.014, 5.761, 5.415], [1.83, 9.17, 10.44], [6.076, 8.012, 12.589], [2.032, 4.522, 5.714], [4.067, 6.821, 11.518], [6.576, 9.381, 9.811], [0.21, 8.219, 5.92], [8.627, 2.108, 9.325], [8.786, 9.761, 6.763], [3.626, 5.36, 9.498], [6.623, 9.384, 8.188], [3.448, 2.837, 8.932], [7.683, 5.137, 8.594], [4.658, 8.297, 11.762], [4.848, 4.446, 7.316], [6.923, 8.059, 5.838], [3.56, 4.6, 5.062], [10.321, 6.061, 9.373], [5.004, 4.294, 11.566], [0.083, 6.417, 7.827], [1.564, 10.259, 9.28], [8.781, 2.547, 7.788], [7.449, 8.119, 10.4], [2.509, 4.73, 11.85], [1.878, 9.314, 12.056], [3.453, 9.126, 12.511], [0.452, 0.403, 5.66], [0.685, 2.901, 11.832], [10.4, 6.648, 6.216], [6.131, 1.59, 6.341], [0.675, 4.783, 9.932], [8.836, 7.518, 12.542], [1.228, 3.154, 5.265], [0.959, 4.453, 11.512], [7.602, 1.926, 6.9], [0.953, 1.858, 6.226], [0.044, 7.268, 10.43], [5.069, 4.354, 5.709], [8.761, 5.737, 9.614], [5.078, 9.098, 10.408], [7.281, 2.878, 11.469], [2.431, 1.623, 6.836], [10.278, 2.245, 7.28], [0.387, 1.347, 11.504], [8.031, 1.597, 10.735], [3.51, 1.493, 8.028], [5.62, 2.829, 5.389], [5.017, 1.381, 7.494], [7.382, 7.311, 11.826], [6.562, 4.308, 11.128], [8.871, 6.285, 5.73], [3.81, 5.295, 11.103], [0.818, 1.031, 9.967], [7.275, 6.494, 6.071], [7.153, 5.687, 11.782], [10.351, 7.13, 12.044], [2.263, 4.556, 7.326], [8.531, 4.134, 7.656], [7.066, 0.319, 10.436], [10.399, 9.663, 6.593], [6.222, 5.468, 5.316], [3.064, 0.186, 8.837], [0.95, 8.134, 12.692], [7.186, 9.444, 6.652], [5.587, 1.552, 18.171], [4.021, 10.201, 23.925], [3.913, 9.13, 19.772], [9.271, 7.69, 19.785], [9.258, 2.554, 21.924], [7.518, 7.761, 23.88], [7.523, 10.204, 23.928], [5.769, 3.802, 23.508], [5.738, 2.728, 19.744], [7.52, 1.144, 22.403], [9.311, 4.891, 18.478], [10.067, 3.126, 14.412], [4.019, 2.508, 23.875], [9.276, 0.219, 19.489], [4.024, 6.388, 22.402], [9.27, 0.024, 22.114], [0.476, 2.449, 15.314], [4.018, 4.952, 23.933], [10.351, 7.265, 17.934], [2.264, 2.548, 21.923], [0.524, 4.948, 23.938], [9.266, 7.802, 21.922], [5.772, 0.025, 22.111], [4.024, 1.314, 20.244], [4.027, 3.824, 20.08], [4.65, 0.053, 16.332], [2.171, 8.182, 19.791], [5.518, 6.767, 18.355], [0.572, 6.542, 20.226], [5.773, 9.053, 23.5], [5.766, 2.552, 21.92], [3.967, 0.165, 18.35], [7.519, 4.953, 23.937], [7.231, 5.528, 18.362], [7.954, 5.977, 16.317], [0.514, 2.506, 23.878], [9.268, 3.803, 23.512], [6.026, 8.22, 19.725], [5.772, 5.272, 22.118], [3.087, 7.476, 15.557], [7.52, 6.392, 22.408], [7.366, 3.988, 19.819], [8.833, 9.993, 17.409], [2.274, 9.05, 23.501], [0.524, 6.386, 22.405], [9.202, 3.143, 19.874], [2.309, 4.217, 18.288], [2.28, 7.797, 21.916], [7.513, 2.51, 23.881], [4.028, 7.759, 23.873], [9.272, 5.276, 22.125], [2.262, 2.601, 19.748], [4.02, 1.139, 22.4], [8.702, 7.972, 16.482], [3.871, 6.618, 20.35], [7.962, 9.232, 20.082], [0.598, 3.943, 19.923], [0.529, 7.756, 23.872], [5.95, 9.599, 18.363], [2.272, 5.27, 22.115], [9.271, 9.055, 23.505], [2.159, 9.092, 17.74], [0.223, 9.176, 19.833], [0.522, 10.197, 23.931], [6.584, 0.272, 16.773], [4.005, 5.384, 18.812], [7.882, 7.574, 18.234], [2.268, 0.022, 22.112], [0.519, 1.138, 22.405], [2.27, 3.802, 23.508], [2.344, 6.7, 18.34], [5.773, 7.801, 21.916], [9.004, 4.503, 15.401], [7.485, 6.556, 20.294], [9.256, 1.943, 18.341], [4.792, 1.441, 13.018], [7.715, 1.421, 20.297], [7.493, 1.098, 15.105], [0.058, 8.304, 15.615], [2.422, 3.972, 15.748], [6.985, 8.811, 15.763], [6.928, 2.181, 15.928], [1.0, 5.596, 16.506], [0.692, 5.382, 18.529], [1.547, 7.674, 16.608], [5.607, 4.282, 18.08], [5.023, 8.131, 15.643], [2.442, 1.431, 18.187], [4.724, 2.757, 15.61], [9.927, 0.92, 16.227], [0.358, 1.38, 20.307]]}, "structure_after_r2SCAN": {"cell_angstrom": [10.5, 10.5, 29.0], "elements": "O O O O O O Si O O O O Si O Si O O O O O O Si Si O O O Si O O Si Si O O Si O O O Si Si O O O Si O Si O Si O O O O O Si Si Si O O Si Si O Si O Si O Si O O O Si O O O Si O O O Hf O O O Hf Hf Hf O O O Hf Hf O O O O O O O O O O O Hf O O Hf O Hf O Hf O O Hf Hf O O Hf O O Hf Hf Hf O O O O O Hf Hf Hf O O O O O O Hf O O O Hf Hf O O Hf Hf O O Hg O O Hg O O O Hg O O O Ta Ta O Hg O Hg Hg O", "tags": "1000110101101101010001000110101111010011010010111001100011011011001000101211222212112122121222211111122121122121211221122221211112122112111222121111111111111111111", "positions_angstrom": [[0.096, 5.546, 12.382], [0.661, 9.747, 8.038], [6.392, 0.08, 5.773], [7.056, 6.276, 7.663], [9.279, 1.101, 11.638], [6.563, 4.431, 9.498], [3.548, 4.322, 8.285], [1.24, 0.282, 12.418], [1.014, 5.761, 5.415], [1.821, 9.164, 10.436], [6.076, 8.009, 12.561], [2.032, 4.522, 5.714], [4.063, 6.822, 11.502], [6.574, 9.379, 9.813], [0.21, 8.219, 5.92], [8.628, 2.1, 9.318], [8.786, 9.761, 6.763], [3.623, 5.367, 9.488], [6.623, 9.384, 8.188], [3.448, 2.837, 8.932], [7.683, 5.137, 8.594], [4.656, 8.294, 11.753], [4.848, 4.446, 7.316], [6.923, 8.059, 5.838], [3.56, 4.6, 5.062], [10.319, 6.059, 9.375], [4.997, 4.292, 11.547], [0.083, 6.417, 7.827], [1.563, 10.26, 9.286], [8.781, 2.547, 7.788], [7.454, 8.118, 10.382], [2.5, 4.731, 11.83], [1.872, 9.31, 12.055], [3.446, 9.113, 12.496], [0.452, 0.403, 5.66], [0.665, 2.901, 11.823], [10.4, 6.648, 6.216], [6.131, 1.59, 6.341], [0.664, 4.776, 9.923], [8.83, 7.513, 12.521], [1.228, 3.154, 5.265], [0.948, 4.449, 11.509], [7.602, 1.926, 6.9], [0.953, 1.858, 6.226], [0.039, 7.273, 10.42], [5.069, 4.354, 5.709], [8.758, 5.741, 9.61], [5.075, 9.09, 10.392], [7.288, 2.883, 11.445], [2.431, 1.623, 6.836], [10.278, 2.245, 7.28], [0.384, 1.344, 11.503], [8.027, 1.594, 10.731], [3.51, 1.493, 8.028], [5.62, 2.829, 5.389], [5.017, 1.381, 7.494], [7.378, 7.308, 11.81], [6.553, 4.304, 11.119], [8.871, 6.285, 5.73], [3.804, 5.296, 11.099], [0.821, 1.034, 9.963], [7.275, 6.494, 6.071], [7.148, 5.685, 11.762], [10.345, 7.13, 12.038], [2.263, 4.556, 7.326], [8.531, 4.134, 7.656], [7.064, 0.318, 10.42], [10.399, 9.663, 6.593], [6.222, 5.468, 5.316], [3.064, 0.186, 8.837], [0.944, 8.131, 12.681], [7.186, 9.444, 6.652], [5.392, 1.786, 18.097], [3.833, 10.417, 23.882], [3.746, 9.324, 19.714], [9.098, 7.91, 19.747], [9.069, 2.77, 21.88], [7.329, 7.977, 23.836], [7.335, 10.42, 23.884], [5.58, 4.018, 23.464], [5.556, 2.943, 19.687], [7.332, 1.359, 22.359], [9.121, 5.096, 18.435], [9.877, 3.323, 14.395], [3.831, 2.724, 23.831], [9.097, 0.435, 19.437], [3.835, 6.604, 22.358], [9.082, 0.24, 22.07], [0.298, 2.65, 15.264], [3.83, 5.167, 23.89], [10.159, 7.469, 17.879], [2.075, 2.764, 21.879], [0.336, 5.164, 23.894], [9.077, 8.018, 21.878], [5.584, 0.241, 22.067], [3.851, 1.527, 20.192], [3.84, 4.037, 20.031], [4.452, 0.227, 16.304], [2.014, 8.364, 19.752], [5.33, 6.987, 18.365], [0.395, 6.748, 20.175], [5.585, 9.269, 23.456], [5.578, 2.767, 21.876], [3.782, 0.372, 18.31], [7.33, 5.169, 23.894], [7.039, 5.744, 18.335], [7.771, 6.201, 16.29], [0.326, 2.722, 23.834], [9.079, 4.019, 23.468], [5.882, 8.462, 19.681], [5.584, 5.488, 22.074], [2.89, 7.712, 15.522], [7.332, 6.607, 22.364], [7.175, 4.213, 19.788], [8.643, 10.215, 17.348], [2.086, 9.266, 23.457], [0.336, 6.601, 22.361], [9.012, 3.361, 19.831], [2.112, 4.416, 18.241], [2.091, 8.013, 21.872], [7.325, 2.726, 23.837], [3.839, 7.975, 23.83], [9.084, 5.492, 22.082], [2.073, 2.811, 19.699], [3.832, 1.355, 22.356], [8.506, 8.201, 16.454], [3.612, 6.814, 20.304], [7.798, 9.452, 20.046], [0.412, 4.161, 19.888], [0.341, 7.972, 23.828], [5.793, 9.85, 18.341], [2.084, 5.486, 22.071], [9.083, 9.27, 23.462], [1.95, 9.301, 17.703], [0.037, 9.385, 19.777], [0.334, 10.413, 23.887], [6.383, 0.488, 16.722], [3.81, 5.59, 18.772], [7.688, 7.803, 18.205], [2.08, 0.238, 22.068], [0.331, 1.354, 22.361], [2.082, 4.018, 23.464], [2.154, 6.904, 18.273], [5.585, 8.017, 21.872], [8.843, 4.733, 15.383], [7.313, 6.776, 20.254], [9.061, 2.162, 18.286], [4.878, 1.319, 13.137], [7.535, 1.646, 20.244], [7.21, 1.263, 14.976], [-0.144, 8.503, 15.554], [2.3, 4.319, 15.701], [6.781, 9.01, 15.723], [6.714, 2.369, 15.801], [0.802, 5.806, 16.456], [0.498, 5.584, 18.49], [1.34, 7.895, 16.569], [5.426, 4.503, 18.037], [4.832, 8.321, 15.642], [2.252, 1.632, 18.153], [4.54, 3.002, 15.518], [9.782, 1.133, 16.207], [0.164, 1.607, 20.255]]}, "run_times": ["melt and quench of 2 cells with the learned potential PET-MAD, 64 runs (163 atoms): 2,090 to 4,747 s each on 4 vCPUs (AMD EPYC, Intel Xeon).", "r²SCAN relaxation, 121 runs (163 atoms): 178 to 1,068 s each on 16 vCPUs (AMD EPYC, Intel Xeon).", "HSE06 single point, 3 runs (163 atoms): 569 to 988 s each on 16 vCPUs (AMD EPYC, Intel Xeon)."]}